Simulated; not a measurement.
{"material": "amorphous Tm₀.₇Sc₀.₃O₀.₉₁N₀.₃₉ on GaN", "family": "amorphous insulators on GaN and silicon carbide", "design": {"channel": "GaN", "host": "Tm", "guest": "Sc", "share": 0.3, "nitrogen": 0.3}, "what": "one periodic stack of amorphous Tm₀.₇Sc₀.₃O₀.₉₁N₀.₃₉ and GaN(0001), with two interfaces", "formula": "Ga120Sc14Tm33H18N141O48", "method": "Quenched from the melt with the learned potential PET-MAD, and partly relaxed in r²SCAN (our DFT code) with the channel's inner planes held. The barriers use this stack's line-up, HSE06 edges for the channel, and dielectric-dependent PBE0 edges for the vibrating glass. The channel is two mirrored halves, whose backs are capped with hydrogen and face each other across a gap.", "check_against_measurements": {"summary": "Barriers for holes were compared with 18 photoemission values from three groups, mostly of simple oxides on GaN. A change of insulator within one group's values was 0.63 eV off, against 1.03 eV for predicting no change, but among the metal oxides alone it was hardly better than predicting no change. Barriers for electrons failed the same check (1.6 eV off, no better than no change), and oxynitrides, the interface's own dipole and the other properties are unchecked.", "properties": {"barrier for holes": {"bar": "missed, with an error in a change of 0.63 eV, where 0.5 was allowed and predicting no change gives 1.03", "least_change_taken_as_resolved": "0.65 eV"}}, "failed": {"barrier for electrons": "an error in a change of 1.63 eV, against a bar of 0.50 and 1.60 for predicting no change"}}, "known_limit": "Against 12 measured cases on GaN and SiC, ten of this method's conduction edges were within about 0.8 eV, as often high as low. MgO's was about 3 eV too low, and that of an oxide of Al and Ti 1.5 eV too high. So a change in the barrier for electrons between insulators was no better than predicting none. Where our DFT code holds a lanthanide's 4f shell in the core, it uses pslibrary's PAW files with an added f projector. That projector was set by agreement with VASP, so a repeat in VASP isn't wholly independent.", "caveats": ["The learned potential treated Tm as Lu. DFT has Tm with its 4f shell in the core, so the edges leave out any 4f levels.", "By our own rule, a cell is partly crystallised if its cations' strongest Bragg peak is over half a perfect crystal's. Glassy ones have 0.15 to 0.4 of it, and some lie between.", "The hybrid's gaps of these glasses can miss those of real films by about 2 eV either way. Silica's is 9.9 eV against a measured 8.9 (Afanas'ev and Stesmans, 2000), and MgO's barriers on GaN are 2.3 eV for holes and 0.1 for electrons, against a measured 1.2 and 2.8 (Supardan and colleagues, 2019)."], "quench_ps": 13.8, "partly_crystallised": false, "strongest_bragg_peak_of_the_cations": 0.312, "barriers_ev": {"electrons": 1.322, "holes": -0.667}, "r2scan_gap_at_one_k_point_ev": 0.926, "largest_force_left_ev_angstrom": 0.086, "structure_from_learned_potential": {"lattice_angstrom": [[9.567, 5.524, 0.0], [-9.567, 5.524, 0.0], [0.0, 0.0, 47.392]], "sites_fractional": [["Ga", 0.9982, 0.5013, 0.5957], ["Ga", 0.1615, 0.834, 0.5886], ["Ga", 0.9984, 0.0044, 0.5949], ["Ga", 0.169, 0.3444, 0.5951], ["Ga", 0.33, 0.6825, 0.5973], ["Ga", 0.3306, 0.1691, 0.5921], ["Ga", 0.499, 0.5053, 0.5964], ["Ga", 0.6707, 0.8361, 0.5964], ["Ga", 0.5048, 0.0038, 0.583], ["Ga", 0.6597, 0.3369, 0.5873], ["Ga", 0.8324, 0.6692, 0.5835], ["Ga", 0.8339, 0.1692, 0.5897], ["N", 0.162, 0.6659, 0.5788], ["N", 0.3353, 0.0035, 0.5779], ["N", 0.1657, 0.1718, 0.5794], ["N", 0.3369, 0.5141, 0.581], ["N", 0.5047, 0.8353, 0.5796], ["N", 0.4921, 0.3388, 0.5779], ["N", 0.6642, 0.6696, 0.5795], ["N", 0.8299, 0.9991, 0.5788], ["N", 0.6678, 0.1725, 0.5758], ["N", 0.8335, 0.502, 0.5775], ["N", 0.997, 0.8391, 0.5771], ["N", 0.0006, 0.3384, 0.5791], ["Ga", 0.1666, 0.6647, 0.5378], ["Ga", 0.3323, 0.0013, 0.5359], ["Ga", 0.1657, 0.168, 0.5382], ["Ga", 0.3335, 0.5016, 0.5393], ["Ga", 0.5001, 0.8296, 0.5373], ["Ga", 0.4972, 0.3346, 0.537], ["Ga", 0.663, 0.6664, 0.5372], ["Ga", 0.8329, 0.9987, 0.5379], ["Ga", 0.6689, 0.1684, 0.5349], ["Ga", 0.8352, 0.4993, 0.536], ["Ga", 0.0008, 0.8364, 0.5359], ["Ga", 0.0018, 0.3349, 0.5378], ["N", 0.0, 0.5, 0.5237], ["N", 0.1667, 0.8333, 0.5237], ["N", 0.0, 0.0, 0.5237], ["N", 0.1667, 0.3333, 0.5237], ["N", 0.3333, 0.6667, 0.5237], ["N", 0.3333, 0.1667, 0.5237], ["N", 0.5, 0.5, 0.5237], ["N", 0.6667, 0.8333, 0.5237], ["N", 0.5, 0.0, 0.5237], ["N", 0.6667, 0.3333, 0.5237], ["N", 0.8333, 0.6667, 0.5237], ["N", 0.8333, 0.1667, 0.5237], ["Ga", 0.0, 0.5, 0.4824], ["Ga", 0.1667, 0.8333, 0.4824], ["Ga", 0.0, 0.0, 0.4824], ["Ga", 0.1667, 0.3333, 0.4824], ["Ga", 0.3333, 0.6667, 0.4824], ["Ga", 0.3333, 0.1667, 0.4824], ["Ga", 0.5, 0.5, 0.4824], ["Ga", 0.6667, 0.8333, 0.4824], ["Ga", 0.5, 0.0, 0.4824], ["Ga", 0.6667, 0.3333, 0.4824], ["Ga", 0.8333, 0.6667, 0.4824], ["Ga", 0.8333, 0.1667, 0.4824], ["N", 0.1667, 0.6667, 0.4689], ["N", 0.3333, 1.0, 0.4689], ["N", 0.1667, 0.1667, 0.4689], ["N", 0.3333, 0.5, 0.4689], ["N", 0.5, 0.8333, 0.4689], ["N", 0.5, 0.3333, 0.4689], ["N", 0.6667, 0.6667, 0.4689], ["N", 0.8333, 1.0, 0.4689], ["N", 0.6667, 0.1667, 0.4689], ["N", 0.8333, 0.5, 0.4689], ["N", 0.0, 0.8333, 0.4689], ["N", 1.0, 0.3333, 0.4689], ["Ga", 0.1667, 0.6667, 0.4276], ["Ga", 0.3333, 1.0, 0.4276], ["Ga", 0.1667, 0.1667, 0.4276], ["Ga", 0.3333, 0.5, 0.4276], ["Ga", 0.5, 0.8333, 0.4276], ["Ga", 0.5, 0.3333, 0.4276], ["Ga", 0.6667, 0.6667, 0.4276], ["Ga", 0.8333, 1.0, 0.4276], ["Ga", 0.6667, 0.1667, 0.4276], ["Ga", 0.8333, 0.5, 0.4276], ["Ga", 0.0, 0.8333, 0.4276], ["Ga", 1.0, 0.3333, 0.4276], ["N", 0.0, 0.5, 0.4141], ["N", 0.1667, 0.8333, 0.4141], ["N", 0.0, 0.0, 0.4141], ["N", 0.1667, 0.3333, 0.4141], ["N", 0.3333, 0.6667, 0.4141], ["N", 0.3333, 0.1667, 0.4141], ["N", 0.5, 0.5, 0.4141], ["N", 0.6667, 0.8333, 0.4141], ["N", 0.5, 0.0, 0.4141], ["N", 0.6667, 0.3333, 0.4141], ["N", 0.8333, 0.6667, 0.4141], ["N", 0.8333, 0.1667, 0.4141], ["Ga", 0.0, 0.5, 0.3728], ["Ga", 0.1667, 0.8333, 0.3728], ["Ga", 0.0, 0.0, 0.3728], ["Ga", 0.1667, 0.3333, 0.3728], ["Ga", 0.3333, 0.6667, 0.3728], ["Ga", 0.3333, 0.1667, 0.3728], ["Ga", 0.5, 0.5, 0.3728], ["Ga", 0.6667, 0.8333, 0.3728], ["Ga", 0.5, 0.0, 0.3728], ["Ga", 0.6667, 0.3333, 0.3728], ["Ga", 0.8333, 0.6667, 0.3728], ["Ga", 0.8333, 0.1667, 0.3728], ["N", 0.1667, 0.6667, 0.3593], ["N", 0.3333, 1.0, 0.3593], ["N", 0.1667, 0.1667, 0.3593], ["N", 0.3333, 0.5, 0.3593], ["N", 0.5, 0.8333, 0.3593], ["N", 0.5, 0.3333, 0.3593], ["N", 0.6667, 0.6667, 0.3593], ["N", 0.8333, 1.0, 0.3593], ["N", 0.6667, 0.1667, 0.3593], ["N", 0.8333, 0.5, 0.3593], ["N", 0.0, 0.8333, 0.3593], ["N", 1.0, 0.3333, 0.3593], ["H", 0.3333, 1.0, 0.3378], ["H", 0.1667, 0.1667, 0.3378], ["H", 0.3333, 0.5, 0.3378], ["H", 0.5, 0.8333, 0.3378], ["H", 0.6667, 0.6667, 0.3378], ["H", 0.6667, 0.1667, 0.3378], ["H", 0.8333, 0.5, 0.3378], ["H", 0.0, 0.8333, 0.3378], ["H", 1.0, 0.3333, 0.3378], ["Ga", 0.0088, 0.4974, 0.9969], ["Ga", 0.1654, 0.8333, 0.0002], ["Ga", 0.9979, 0.9971, 0.0071], ["Ga", 0.1585, 0.3226, 0.9969], ["Ga", 0.3335, 0.6667, 0.0093], ["Ga", 0.3376, 0.163, 0.0004], ["Ga", 0.4938, 0.5018, 0.9971], ["Ga", 0.6691, 0.8279, 0.9996], ["Ga", 0.4943, 0.9915, 0.9997], ["Ga", 0.6658, 0.3305, 0.0066], ["Ga", 0.8291, 0.659, 0.998], ["Ga", 0.8252, 0.1624, 0.998], ["N", 0.1651, 0.6678, 0.0146], ["N", 0.3313, 0.9957, 0.0143], ["N", 0.1687, 0.1634, 0.0132], ["N", 0.3246, 0.4929, 0.014], ["N", 0.505, 0.8315, 0.0147], ["N", 0.4997, 0.3368, 0.0132], ["N", 0.6653, 0.6602, 0.0131], ["N", 0.8313, 0.9983, 0.0139], ["N", 0.6576, 0.1597, 0.0143], ["N", 0.8382, 0.497, 0.0122], ["N", 0.9943, 0.8268, 0.0133], ["N", 0.996, 0.3271, 0.0128], ["Ga", 0.1641, 0.6664, 0.0559], ["Ga", 0.3334, 0.9995, 0.055], ["Ga", 0.1684, 0.1684, 0.0553], ["Ga", 0.3323, 0.4967, 0.0554], ["Ga", 0.5028, 0.8353, 0.056], ["Ga", 0.4991, 0.3344, 0.0551], ["Ga", 0.6665, 0.6655, 0.0542], ["Ga", 0.8317, 0.0003, 0.0554], ["Ga", 0.666, 0.1646, 0.0555], ["Ga", 0.836, 0.5013, 0.0547], ["Ga", 0.999, 0.831, 0.0554], ["Ga", 0.9997, 0.3327, 0.0537], ["N", 0.0, 0.5, 0.0683], ["N", 0.1667, 0.8333, 0.0683], ["N", 0.0, 0.0, 0.0683], ["N", 0.1667, 0.3333, 0.0683], ["N", 0.3333, 0.6667, 0.0683], ["N", 0.3333, 0.1667, 0.0683], ["N", 0.5, 0.5, 0.0683], ["N", 0.6667, 0.8333, 0.0683], ["N", 0.5, 0.0, 0.0683], ["N", 0.6667, 0.3333, 0.0683], ["N", 0.8333, 0.6667, 0.0683], ["N", 0.8333, 0.1667, 0.0683], ["Ga", 0.0, 0.5, 0.1096], ["Ga", 0.1667, 0.8333, 0.1096], ["Ga", 0.0, 0.0, 0.1096], ["Ga", 0.1667, 0.3333, 0.1096], ["Ga", 0.3333, 0.6667, 0.1096], ["Ga", 0.3333, 0.1667, 0.1096], ["Ga", 0.5, 0.5, 0.1096], ["Ga", 0.6667, 0.8333, 0.1096], ["Ga", 0.5, 0.0, 0.1096], ["Ga", 0.6667, 0.3333, 0.1096], ["Ga", 0.8333, 0.6667, 0.1096], ["Ga", 0.8333, 0.1667, 0.1096], ["N", 0.1667, 0.6667, 0.1231], ["N", 0.3333, 1.0, 0.1231], ["N", 0.1667, 0.1667, 0.1231], ["N", 0.3333, 0.5, 0.1231], ["N", 0.5, 0.8333, 0.1231], ["N", 0.5, 0.3333, 0.1231], ["N", 0.6667, 0.6667, 0.1231], ["N", 0.8333, 1.0, 0.1231], ["N", 0.6667, 0.1667, 0.1231], ["N", 0.8333, 0.5, 0.1231], ["N", 0.0, 0.8333, 0.1231], ["N", 1.0, 0.3333, 0.1231], ["Ga", 0.1667, 0.6667, 0.1644], ["Ga", 0.3333, 1.0, 0.1644], ["Ga", 0.1667, 0.1667, 0.1644], ["Ga", 0.3333, 0.5, 0.1644], ["Ga", 0.5, 0.8333, 0.1644], ["Ga", 0.5, 0.3333, 0.1644], ["Ga", 0.6667, 0.6667, 0.1644], ["Ga", 0.8333, 1.0, 0.1644], ["Ga", 0.6667, 0.1667, 0.1644], ["Ga", 0.8333, 0.5, 0.1644], ["Ga", 0.0, 0.8333, 0.1644], ["Ga", 1.0, 0.3333, 0.1644], ["N", 0.0, 0.5, 0.1779], ["N", 0.1667, 0.8333, 0.1779], ["N", 0.0, 0.0, 0.1779], ["N", 0.1667, 0.3333, 0.1779], ["N", 0.3333, 0.6667, 0.1779], ["N", 0.3333, 0.1667, 0.1779], ["N", 0.5, 0.5, 0.1779], ["N", 0.6667, 0.8333, 0.1779], ["N", 0.5, 0.0, 0.1779], ["N", 0.6667, 0.3333, 0.1779], ["N", 0.8333, 0.6667, 0.1779], ["N", 0.8333, 0.1667, 0.1779], ["Ga", 0.0, 0.5, 0.2192], ["Ga", 0.1667, 0.8333, 0.2192], ["Ga", 0.0, 0.0, 0.2192], ["Ga", 0.1667, 0.3333, 0.2192], ["Ga", 0.3333, 0.6667, 0.2192], ["Ga", 0.3333, 0.1667, 0.2192], ["Ga", 0.5, 0.5, 0.2192], ["Ga", 0.6667, 0.8333, 0.2192], ["Ga", 0.5, 0.0, 0.2192], ["Ga", 0.6667, 0.3333, 0.2192], ["Ga", 0.8333, 0.6667, 0.2192], ["Ga", 0.8333, 0.1667, 0.2192], ["N", 0.1667, 0.6667, 0.2327], ["N", 0.3333, 1.0, 0.2327], ["N", 0.1667, 0.1667, 0.2327], ["N", 0.3333, 0.5, 0.2327], ["N", 0.5, 0.8333, 0.2327], ["N", 0.5, 0.3333, 0.2327], ["N", 0.6667, 0.6667, 0.2327], ["N", 0.8333, 1.0, 0.2327], ["N", 0.6667, 0.1667, 0.2327], ["N", 0.8333, 0.5, 0.2327], ["N", 0.0, 0.8333, 0.2327], ["N", 1.0, 0.3333, 0.2327], ["H", 0.3333, 1.0, 0.2542], ["H", 0.1667, 0.1667, 0.2542], ["H", 0.3333, 0.5, 0.2542], ["H", 0.5, 0.8333, 0.2542], ["H", 0.6667, 0.6667, 0.2542], ["H", 0.6667, 0.1667, 0.2542], ["H", 0.8333, 0.5, 0.2542], ["H", 0.0, 0.8333, 0.2542], ["H", 1.0, 0.3333, 0.2542], ["N", 0.8859, 0.9703, 0.739], ["Tm", 0.9269, 0.3569, 0.8177], ["Tm", 0.3446, 0.5436, 0.7644], ["O", 0.2398, 0.4785, 0.9054], ["Tm", 0.012, 0.666, 0.9372], ["O", 0.7678, 0.6122, 0.8084], ["N", 0.0912, 0.2921, 0.7428], ["Sc", 0.043, 0.441, 0.7546], ["O", 0.9089, 0.4754, 0.7794], ["O", 0.7316, 0.198, 0.8007], ["Tm", 0.4426, 0.236, 0.8759], ["O", 0.727, 0.9981, 0.6968], ["O", 0.6825, 0.826, 0.9612], ["O", 0.8438, 0.2693, 0.6822], ["Tm", 0.3525, 0.0637, 0.7084], ["O", 0.1953, 0.0737, 0.7366], ["O", 0.4324, 0.526, 0.8033], ["N", 0.9924, 0.0181, 0.6336], ["N", 0.8983, 0.3493, 0.8995], ["Sc", 0.9148, 0.1602, 0.7168], ["Sc", 0.7862, 0.319, 0.6461], ["N", 0.0534, 0.1889, 0.685], ["N", 0.1432, 0.459, 0.7941], ["N", 0.0622, 0.5234, 0.9582], ["Tm", 0.6519, 0.8425, 0.7298], ["O", 0.6174, 0.6618, 0.7065], ["Sc", 0.5704, 0.4848, 0.8204], ["O", 0.8283, 0.6417, 0.9588], ["O", 0.7734, 0.0311, 0.8998], ["Tm", 0.8669, 0.5649, 0.7087], ["O", 0.3952, 0.4038, 0.7442], ["Tm", 0.1811, 0.6521, 0.8179], ["O", 0.8182, 0.2676, 0.7373], ["N", 0.4613, 0.9334, 0.7238], ["Tm", 0.4978, 0.3209, 0.6543], ["N", 0.1631, 0.3173, 0.9572], ["Tm", 0.6401, 0.9679, 0.9377], ["O", 0.6218, 0.2362, 0.8581], ["O", 0.3709, 0.2756, 0.6918], ["Tm", 0.9632, 0.3033, 0.9388], ["N", 0.1862, 0.3678, 0.6349], ["O", 0.1644, 0.8172, 0.9053], ["N", 0.1879, 0.1625, 0.7978], ["Tm", 0.0554, 0.7047, 0.656], ["O", 0.4985, 0.4173, 0.9044], ["Sc", 0.7278, 0.1767, 0.8847], ["O", 0.3752, 0.0396, 0.7855], ["O", 0.3986, 0.368, 0.8499], ["Tm", 0.428, 0.5489, 0.879], ["O", 0.5044, 0.022, 0.9057], ["Tm", 0.194, 0.9816, 0.8172], ["Tm", 0.6882, 0.6704, 0.664], ["Sc", 0.0752, 0.4547, 0.8753], ["O", 0.5283, 0.234, 0.7346], ["O", 0.9006, 0.7326, 0.6793], ["O", 0.5102, 0.1278, 0.6731], ["Tm", 0.5368, 0.0959, 0.8211], ["Tm", 0.3533, 0.9461, 0.6466], ["O", 0.5095, 0.7613, 0.7688], ["Sc", 0.1617, 0.1765, 0.6491], ["O", 0.5571, 0.7374, 0.9062], ["O", 0.2677, 0.1206, 0.9068], ["Tm", 0.9251, 0.6888, 0.8392], ["O", 0.6762, 0.4571, 0.6832], ["O", 0.6372, 0.3185, 0.6251], ["O", 0.369, 0.1627, 0.9623], ["N", 0.4662, 0.5178, 0.9588], ["N", 0.222, 0.8735, 0.6843], ["Tm", 0.3315, 0.9861, 0.9358], ["O", 0.9824, 0.7376, 0.7366], ["Sc", 0.0608, 0.1123, 0.7623], ["Tm", 0.3733, 0.859, 0.7648], ["Tm", 0.7008, 0.3158, 0.7668], ["O", 0.3873, 0.8446, 0.8112], ["O", 0.6178, 0.6763, 0.8508], ["O", 0.0443, 0.3038, 0.8473], ["Tm", 0.3721, 0.2185, 0.7698], ["O", 0.1506, 0.8394, 0.9617], ["Sc", 0.7153, 0.8506, 0.88], ["O", 0.0366, 0.9071, 0.851], ["Sc", 0.906, 0.6574, 0.775], ["O", 0.1563, 0.8566, 0.6262], ["Sc", 0.2345, 0.3287, 0.7097], ["N", 0.5186, 0.5182, 0.6369], ["O", 0.7945, 0.1609, 0.6277], ["Tm", 0.5088, 0.7492, 0.822], ["N", 0.7861, 0.1499, 0.9603], ["Tm", 0.0708, 0.9384, 0.8929], ["O", 0.688, 0.8306, 0.6362], ["O", 0.3288, 0.1496, 0.6316], ["Sc", 0.556, 0.4398, 0.7189], ["Sc", 0.3572, 0.5589, 0.6497], ["O", 0.2261, 0.6468, 0.7471], ["O", 0.8497, 0.8017, 0.9018], ["Tm", 0.3423, 0.305, 0.937], ["Tm", 0.6622, 0.657, 0.9356], ["O", 0.5453, 0.315, 0.7991], ["Tm", 0.3916, 0.871, 0.8711], ["N", 0.2761, 0.5231, 0.6916], ["N", 0.0685, 0.7668, 0.8034], ["Tm", 0.6429, 0.1337, 0.7064], ["O", 0.4575, 0.9347, 0.9626], ["N", 0.9987, 0.5414, 0.8453], ["O", 0.7265, 0.5058, 0.7445], ["N", 0.3389, 0.7332, 0.6368], ["Tm", 0.0124, 0.9052, 0.7124], ["Tm", 0.8313, 0.0343, 0.6546], ["Tm", 0.0649, 0.4038, 0.6684], ["O", 0.3485, 0.0242, 0.8508], ["O", 0.0522, 0.5733, 0.694], ["O", 0.5917, 0.9386, 0.8512], ["Tm", 0.2224, 0.346, 0.8221], ["Sc", 0.2606, 0.7053, 0.7041], ["N", 0.3235, 0.6463, 0.8529], ["Tm", 0.2756, 0.5383, 0.947], ["N", 0.9694, 0.4928, 0.6355]]}, "structure_after_r2scan": {"lattice_angstrom": [[9.567, 5.524, 0.0], [-9.567, 5.524, 0.0], [0.0, 0.0, 47.392]], "sites_fractional": [["Ga", 0.9997, 0.5013, 0.5958], ["Ga", 0.1645, 0.8343, 0.5893], ["Ga", 0.0008, 0.0064, 0.595], ["Ga", 0.1716, 0.3444, 0.5953], ["Ga", 0.3329, 0.6815, 0.597], ["Ga", 0.3322, 0.1691, 0.5922], ["Ga", 0.5015, 0.506, 0.5964], ["Ga", 0.6732, 0.8373, 0.5965], ["Ga", 0.5067, 0.0046, 0.5831], ["Ga", 0.6613, 0.3362, 0.5875], ["Ga", 0.8343, 0.6698, 0.5842], ["Ga", 0.8355, 0.1698, 0.5894], ["N", 0.164, 0.6664, 0.5788], ["N", 0.3368, 0.0038, 0.5777], ["N", 0.1681, 0.1726, 0.5792], ["N", 0.3391, 0.5136, 0.5806], ["N", 0.5071, 0.8365, 0.5794], ["N", 0.4945, 0.3388, 0.5779], ["N", 0.6667, 0.6708, 0.5794], ["N", 0.8318, 0.0, 0.5786], ["N", 0.6696, 0.1728, 0.5756], ["N", 0.8344, 0.5022, 0.5776], ["N", 0.9995, 0.8395, 0.5775], ["N", 0.0029, 0.3388, 0.579], ["Ga", 0.1666, 0.6647, 0.5381], ["Ga", 0.3325, 0.0013, 0.5362], ["Ga", 0.1662, 0.1684, 0.5384], ["Ga", 0.3338, 0.5016, 0.5394], ["Ga", 0.5005, 0.8297, 0.5375], ["Ga", 0.4973, 0.3347, 0.5374], ["Ga", 0.6634, 0.6666, 0.5375], ["Ga", 0.833, 0.9988, 0.538], ["Ga", 0.6689, 0.1684, 0.5351], ["Ga", 0.8353, 0.4996, 0.5364], ["Ga", 0.001, 0.8365, 0.5364], ["Ga", 0.0024, 0.3352, 0.5381], ["N", 0.0, 0.5, 0.5237], ["N", 0.1667, 0.8333, 0.5237], ["N", 0.0, 0.0, 0.5237], ["N", 0.1667, 0.3333, 0.5237], ["N", 0.3333, 0.6667, 0.5237], ["N", 0.3333, 0.1667, 0.5237], ["N", 0.5, 0.5, 0.5237], ["N", 0.6667, 0.8333, 0.5237], ["N", 0.5, 0.0, 0.5237], ["N", 0.6667, 0.3333, 0.5237], ["N", 0.8333, 0.6667, 0.5237], ["N", 0.8333, 0.1667, 0.5237], ["Ga", 0.0, 0.5, 0.4824], ["Ga", 0.1667, 0.8333, 0.4824], ["Ga", 0.0, 0.0, 0.4824], ["Ga", 0.1667, 0.3333, 0.4824], ["Ga", 0.3333, 0.6667, 0.4824], ["Ga", 0.3333, 0.1667, 0.4824], ["Ga", 0.5, 0.5, 0.4824], ["Ga", 0.6667, 0.8333, 0.4824], ["Ga", 0.5, 0.0, 0.4824], ["Ga", 0.6667, 0.3333, 0.4824], ["Ga", 0.8333, 0.6667, 0.4824], ["Ga", 0.8333, 0.1667, 0.4824], ["N", 0.1667, 0.6667, 0.4689], ["N", 0.3333, 1.0, 0.4689], ["N", 0.1667, 0.1667, 0.4689], ["N", 0.3333, 0.5, 0.4689], ["N", 0.5, 0.8333, 0.4689], ["N", 0.5, 0.3333, 0.4689], ["N", 0.6667, 0.6667, 0.4689], ["N", 0.8333, 1.0, 0.4689], ["N", 0.6667, 0.1667, 0.4689], ["N", 0.8333, 0.5, 0.4689], ["N", 0.0, 0.8333, 0.4689], ["N", 1.0, 0.3333, 0.4689], ["Ga", 0.1667, 0.6667, 0.4276], ["Ga", 0.3333, 1.0, 0.4276], ["Ga", 0.1667, 0.1667, 0.4276], ["Ga", 0.3333, 0.5, 0.4276], ["Ga", 0.5, 0.8333, 0.4276], ["Ga", 0.5, 0.3333, 0.4276], ["Ga", 0.6667, 0.6667, 0.4276], ["Ga", 0.8333, 1.0, 0.4276], ["Ga", 0.6667, 0.1667, 0.4276], ["Ga", 0.8333, 0.5, 0.4276], ["Ga", 0.0, 0.8333, 0.4276], ["Ga", 1.0, 0.3333, 0.4276], ["N", 0.0, 0.5, 0.4141], ["N", 0.1667, 0.8333, 0.4141], ["N", 0.0, 0.0, 0.4141], ["N", 0.1667, 0.3333, 0.4141], ["N", 0.3333, 0.6667, 0.4141], ["N", 0.3333, 0.1667, 0.4141], ["N", 0.5, 0.5, 0.4141], ["N", 0.6667, 0.8333, 0.4141], ["N", 0.5, 0.0, 0.4141], ["N", 0.6667, 0.3333, 0.4141], ["N", 0.8333, 0.6667, 0.4141], ["N", 0.8333, 0.1667, 0.4141], ["Ga", 0.0, 0.5, 0.3728], ["Ga", 0.1667, 0.8333, 0.3728], ["Ga", 0.0, 0.0, 0.3728], ["Ga", 0.1667, 0.3333, 0.3728], ["Ga", 0.3333, 0.6667, 0.3728], ["Ga", 0.3333, 0.1667, 0.3728], ["Ga", 0.5, 0.5, 0.3728], ["Ga", 0.6667, 0.8333, 0.3728], ["Ga", 0.5, 0.0, 0.3728], ["Ga", 0.6667, 0.3333, 0.3728], ["Ga", 0.8333, 0.6667, 0.3728], ["Ga", 0.8333, 0.1667, 0.3728], ["N", 0.1667, 0.6667, 0.3593], ["N", 0.3333, 1.0, 0.3593], ["N", 0.1667, 0.1667, 0.3593], ["N", 0.3333, 0.5, 0.3593], ["N", 0.5, 0.8333, 0.3593], ["N", 0.5, 0.3333, 0.3593], ["N", 0.6667, 0.6667, 0.3593], ["N", 0.8333, 1.0, 0.3593], ["N", 0.6667, 0.1667, 0.3593], ["N", 0.8333, 0.5, 0.3593], ["N", 0.0, 0.8333, 0.3593], ["N", 1.0, 0.3333, 0.3593], ["H", 0.3333, 1.0, 0.3378], ["H", 0.1667, 0.1667, 0.3378], ["H", 0.3333, 0.5, 0.3378], ["H", 0.5, 0.8333, 0.3378], ["H", 0.6667, 0.6667, 0.3378], ["H", 0.6667, 0.1667, 0.3378], ["H", 0.8333, 0.5, 0.3378], ["H", 0.0, 0.8333, 0.3378], ["H", 1.0, 0.3333, 0.3378], ["Ga", 0.0096, 0.4966, 0.9962], ["Ga", 0.166, 0.8328, 0.9997], ["Ga", 0.9987, 0.9965, 0.0064], ["Ga", 0.1589, 0.3211, 0.9968], ["Ga", 0.3345, 0.6669, 0.0091], ["Ga", 0.3391, 0.1616, 0.0], ["Ga", 0.4943, 0.5014, 0.997], ["Ga", 0.671, 0.8263, 0.9989], ["Ga", 0.4956, 0.9893, 0.9988], ["Ga", 0.6665, 0.3288, 0.0056], ["Ga", 0.8292, 0.6574, 0.9983], ["Ga", 0.8245, 0.1611, 0.9976], ["N", 0.1661, 0.6679, 0.0143], ["N", 0.3329, 0.9942, 0.0141], ["N", 0.1702, 0.1617, 0.0133], ["N", 0.3248, 0.4931, 0.0141], ["N", 0.507, 0.8306, 0.0145], ["N", 0.5007, 0.3354, 0.0132], ["N", 0.6663, 0.6595, 0.0134], ["N", 0.8321, 0.9972, 0.0138], ["N", 0.6569, 0.158, 0.0143], ["N", 0.8385, 0.4954, 0.0124], ["N", 0.995, 0.8264, 0.0134], ["N", 0.9962, 0.3262, 0.0128], ["Ga", 0.1641, 0.6664, 0.0554], ["Ga", 0.3337, 0.9993, 0.0546], ["Ga", 0.1685, 0.1681, 0.0549], ["Ga", 0.3321, 0.4966, 0.0551], ["Ga", 0.5032, 0.8355, 0.0556], ["Ga", 0.4995, 0.3344, 0.0547], ["Ga", 0.6665, 0.6655, 0.054], ["Ga", 0.8318, 0.0002, 0.055], ["Ga", 0.6656, 0.1645, 0.0551], ["Ga", 0.8357, 0.5007, 0.0543], ["Ga", 0.999, 0.831, 0.055], ["Ga", 0.9997, 0.3327, 0.0534], ["N", 0.0, 0.5, 0.0683], ["N", 0.1667, 0.8333, 0.0683], ["N", 0.0, 0.0, 0.0683], ["N", 0.1667, 0.3333, 0.0683], ["N", 0.3333, 0.6667, 0.0683], ["N", 0.3333, 0.1667, 0.0683], ["N", 0.5, 0.5, 0.0683], ["N", 0.6667, 0.8333, 0.0683], ["N", 0.5, 0.0, 0.0683], ["N", 0.6667, 0.3333, 0.0683], ["N", 0.8333, 0.6667, 0.0683], ["N", 0.8333, 0.1667, 0.0683], ["Ga", 0.0, 0.5, 0.1096], ["Ga", 0.1667, 0.8333, 0.1096], ["Ga", 0.0, 0.0, 0.1096], ["Ga", 0.1667, 0.3333, 0.1096], ["Ga", 0.3333, 0.6667, 0.1096], ["Ga", 0.3333, 0.1667, 0.1096], ["Ga", 0.5, 0.5, 0.1096], ["Ga", 0.6667, 0.8333, 0.1096], ["Ga", 0.5, 0.0, 0.1096], ["Ga", 0.6667, 0.3333, 0.1096], ["Ga", 0.8333, 0.6667, 0.1096], ["Ga", 0.8333, 0.1667, 0.1096], ["N", 0.1667, 0.6667, 0.1231], ["N", 0.3333, 1.0, 0.1231], ["N", 0.1667, 0.1667, 0.1231], ["N", 0.3333, 0.5, 0.1231], ["N", 0.5, 0.8333, 0.1231], ["N", 0.5, 0.3333, 0.1231], ["N", 0.6667, 0.6667, 0.1231], ["N", 0.8333, 1.0, 0.1231], ["N", 0.6667, 0.1667, 0.1231], ["N", 0.8333, 0.5, 0.1231], ["N", 0.0, 0.8333, 0.1231], ["N", 1.0, 0.3333, 0.1231], ["Ga", 0.1667, 0.6667, 0.1644], ["Ga", 0.3333, 1.0, 0.1644], ["Ga", 0.1667, 0.1667, 0.1644], ["Ga", 0.3333, 0.5, 0.1644], ["Ga", 0.5, 0.8333, 0.1644], ["Ga", 0.5, 0.3333, 0.1644], ["Ga", 0.6667, 0.6667, 0.1644], ["Ga", 0.8333, 1.0, 0.1644], ["Ga", 0.6667, 0.1667, 0.1644], ["Ga", 0.8333, 0.5, 0.1644], ["Ga", 0.0, 0.8333, 0.1644], ["Ga", 1.0, 0.3333, 0.1644], ["N", 0.0, 0.5, 0.1779], ["N", 0.1667, 0.8333, 0.1779], ["N", 0.0, 0.0, 0.1779], ["N", 0.1667, 0.3333, 0.1779], ["N", 0.3333, 0.6667, 0.1779], ["N", 0.3333, 0.1667, 0.1779], ["N", 0.5, 0.5, 0.1779], ["N", 0.6667, 0.8333, 0.1779], ["N", 0.5, 0.0, 0.1779], ["N", 0.6667, 0.3333, 0.1779], ["N", 0.8333, 0.6667, 0.1779], ["N", 0.8333, 0.1667, 0.1779], ["Ga", 0.0, 0.5, 0.2192], ["Ga", 0.1667, 0.8333, 0.2192], ["Ga", 0.0, 0.0, 0.2192], ["Ga", 0.1667, 0.3333, 0.2192], ["Ga", 0.3333, 0.6667, 0.2192], ["Ga", 0.3333, 0.1667, 0.2192], ["Ga", 0.5, 0.5, 0.2192], ["Ga", 0.6667, 0.8333, 0.2192], ["Ga", 0.5, 0.0, 0.2192], ["Ga", 0.6667, 0.3333, 0.2192], ["Ga", 0.8333, 0.6667, 0.2192], ["Ga", 0.8333, 0.1667, 0.2192], ["N", 0.1667, 0.6667, 0.2327], ["N", 0.3333, 1.0, 0.2327], ["N", 0.1667, 0.1667, 0.2327], ["N", 0.3333, 0.5, 0.2327], ["N", 0.5, 0.8333, 0.2327], ["N", 0.5, 0.3333, 0.2327], ["N", 0.6667, 0.6667, 0.2327], ["N", 0.8333, 1.0, 0.2327], ["N", 0.6667, 0.1667, 0.2327], ["N", 0.8333, 0.5, 0.2327], ["N", 0.0, 0.8333, 0.2327], ["N", 1.0, 0.3333, 0.2327], ["H", 0.3333, 1.0, 0.2542], ["H", 0.1667, 0.1667, 0.2542], ["H", 0.3333, 0.5, 0.2542], ["H", 0.5, 0.8333, 0.2542], ["H", 0.6667, 0.6667, 0.2542], ["H", 0.6667, 0.1667, 0.2542], ["H", 0.8333, 0.5, 0.2542], ["H", 0.0, 0.8333, 0.2542], ["H", 1.0, 0.3333, 0.2542], ["N", 0.8869, 0.9747, 0.7403], ["Tm", 0.9277, 0.3573, 0.8184], ["Tm", 0.3449, 0.5375, 0.7652], ["O", 0.244, 0.4688, 0.9058], ["Tm", 0.0101, 0.6658, 0.9367], ["O", 0.7708, 0.607, 0.8091], ["N", 0.0961, 0.2965, 0.7427], ["Sc", 0.0478, 0.4445, 0.7554], ["O", 0.9151, 0.479, 0.78], ["O", 0.7355, 0.1967, 0.7991], ["Tm", 0.4571, 0.2351, 0.8772], ["O", 0.7303, 0.9952, 0.6975], ["O", 0.6879, 0.8213, 0.9609], ["O", 0.8461, 0.2584, 0.6811], ["Tm", 0.3539, 0.065, 0.7091], ["O", 0.196, 0.0768, 0.7372], ["O", 0.4384, 0.521, 0.8035], ["N", 0.9968, 0.0215, 0.6334], ["N", 0.9007, 0.3411, 0.8987], ["Sc", 0.9189, 0.1634, 0.7171], ["Sc", 0.7868, 0.318, 0.6467], ["N", 0.0562, 0.1852, 0.6854], ["N", 0.1478, 0.4587, 0.7948], ["N", 0.063, 0.5222, 0.9579], ["Tm", 0.6498, 0.8426, 0.7308], ["O", 0.6186, 0.6606, 0.7071], ["Sc", 0.5745, 0.481, 0.8216], ["O", 0.8278, 0.6366, 0.9596], ["O", 0.7885, 0.0268, 0.9014], ["Tm", 0.8716, 0.564, 0.71], ["O", 0.3976, 0.4013, 0.7438], ["Tm", 0.188, 0.6537, 0.819], ["O", 0.8289, 0.2847, 0.7357], ["N", 0.4678, 0.9295, 0.7252], ["Tm", 0.5014, 0.3199, 0.6546], ["N", 0.1628, 0.3124, 0.9575], ["Tm", 0.6415, 0.9599, 0.937], ["O", 0.6348, 0.2343, 0.8577], ["O", 0.3692, 0.2695, 0.6913], ["Tm", 0.9622, 0.2965, 0.9386], ["N", 0.1908, 0.3664, 0.6347], ["O", 0.1657, 0.818, 0.9059], ["N", 0.1927, 0.167, 0.7982], ["Tm", 0.0572, 0.7064, 0.657], ["O", 0.5122, 0.4218, 0.9061], ["Sc", 0.7398, 0.1678, 0.8836], ["O", 0.3716, 0.0365, 0.7853], ["O", 0.4081, 0.3654, 0.8512], ["Tm", 0.4352, 0.5468, 0.8794], ["O", 0.5121, 0.0189, 0.905], ["Tm", 0.1958, 0.9847, 0.8186], ["Tm", 0.6933, 0.6733, 0.6647], ["Sc", 0.0795, 0.454, 0.8758], ["O", 0.5323, 0.2325, 0.7346], ["O", 0.9037, 0.7351, 0.6807], ["O", 0.5148, 0.128, 0.6735], ["Tm", 0.5392, 0.1114, 0.8189], ["Tm", 0.361, 0.9431, 0.6474], ["O", 0.5099, 0.7586, 0.771], ["Sc", 0.166, 0.1746, 0.65], ["O", 0.5648, 0.7349, 0.9065], ["O", 0.2779, 0.1208, 0.9071], ["Tm", 0.9256, 0.6878, 0.8412], ["O", 0.6806, 0.4587, 0.6833], ["O", 0.6355, 0.3082, 0.6249], ["O", 0.3717, 0.1598, 0.9623], ["N", 0.4657, 0.5156, 0.9592], ["N", 0.2317, 0.8699, 0.6847], ["Tm", 0.3341, 0.9819, 0.9349], ["O", 0.9857, 0.7383, 0.7376], ["Sc", 0.062, 0.118, 0.7636], ["Tm", 0.3778, 0.8571, 0.7663], ["Tm", 0.708, 0.3215, 0.7664], ["O", 0.4083, 0.8601, 0.8155], ["O", 0.6254, 0.6679, 0.851], ["O", 0.0445, 0.303, 0.8476], ["Tm", 0.374, 0.2187, 0.7699], ["O", 0.1494, 0.8406, 0.9615], ["Sc", 0.7215, 0.8458, 0.8797], ["O", 0.0379, 0.9105, 0.8522], ["Sc", 0.9126, 0.6615, 0.7766], ["O", 0.1642, 0.8558, 0.6267], ["Sc", 0.2376, 0.3273, 0.71], ["N", 0.5251, 0.5193, 0.6365], ["O", 0.7966, 0.1627, 0.6271], ["Tm", 0.5227, 0.7485, 0.8216], ["N", 0.7799, 0.1474, 0.9603], ["Tm", 0.0722, 0.9388, 0.894], ["O", 0.6943, 0.8333, 0.6359], ["O", 0.3313, 0.1508, 0.6312], ["Sc", 0.561, 0.4447, 0.7192], ["Sc", 0.3617, 0.5571, 0.6499], ["O", 0.2303, 0.6463, 0.7476], ["O", 0.8542, 0.7835, 0.902], ["Tm", 0.3437, 0.3028, 0.937], ["Tm", 0.6613, 0.644, 0.9347], ["O", 0.5489, 0.3082, 0.7997], ["Tm", 0.41, 0.8742, 0.8678], ["N", 0.2815, 0.5229, 0.6913], ["N", 0.0716, 0.7682, 0.805], ["Tm", 0.6462, 0.1342, 0.7071], ["O", 0.4549, 0.9238, 0.9623], ["N", 0.0063, 0.5442, 0.8464], ["O", 0.7264, 0.5083, 0.7451], ["N", 0.346, 0.73, 0.6361], ["Tm", 0.0105, 0.9083, 0.7143], ["Tm", 0.8353, 0.0394, 0.6553], ["Tm", 0.068, 0.4037, 0.6685], ["O", 0.3584, 0.0341, 0.851], ["O", 0.0561, 0.5723, 0.694], ["O", 0.6159, 0.9254, 0.8541], ["Tm", 0.2278, 0.3484, 0.8236], ["Sc", 0.2654, 0.7031, 0.705], ["N", 0.3336, 0.6424, 0.8526], ["Tm", 0.2757, 0.536, 0.9468], ["N", 0.9686, 0.493, 0.6352]]}, "definitions": "The barrier for holes is the channel's valence edge less the insulator's, and that for electrons is the insulator's conduction edge less the channel's. By our own rule, the glass's valence edge passes over one filled level for every 20 anions, which in oxides usually puts it 0.2 to 0.7 eV under the highest, and with nitrogen can put it further. Its conduction edge passes over up to as many empty levels that are spread over fewer than ten atoms.", "run_times": ["r²SCAN and HSE06 on the channel's crystal in our DFT code (4 atoms): 11 s on 16 vCPUs (Intel Xeon).", "melt, quench and vibrations of the glass with PET-MAD, 6 runs (106 atoms): 670 to 1,798 s each on 4 vCPUs (AMD EPYC, Intel Xeon).", "r²SCAN relaxation of the glass in our DFT code, 6 runs (106 atoms): 240 to 639 s each on 16 vCPUs (Intel Xeon).", "levels of the glass in our DFT code, once with HSE06 and twice with dielectric-dependent PBE0, 6 runs (106 atoms): 385 to 1,136 s each on 16 vCPUs (Intel Xeon).", "melt and quench of the insulator on the channel with PET-MAD, 10 runs (284 atoms): 977 to 1,979 s each on 16 vCPUs (AMD EPYC, Intel Xeon).", "r²SCAN relaxation of the stack in our DFT code, 10 runs (374 atoms): 636 to 2,312 s each on 16 vCPUs (Intel Xeon)."]}